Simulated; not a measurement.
{"formula": "TaMn2", "space_group": "P6_3/mmc", "property": "relaxed structure and ground state", "method": {"name": "r²SCAN", "program": "VASP 6.6.1", "in_general": "The crystal is relaxed with density functional theory in VASP, a plane-wave PAW code, using r²SCAN, a meta-GGA functional, with spin. DFT starts from a learned potential's guess (PET-MAD or PET-OMat) where that lies near the starting structure, and from the starting structure too where the guess goes far. A few collinear magnetic orders are tried wherever a moment survives, and the relaxation keeps the starting symmetry unless such an order lowers it. All this is at 0 K, for perfectly ordered crystals, without zero-point energy, spin–orbit coupling, a Hubbard U or long-range dispersion forces. VASP gives the energies, forces and stresses, and our own optimiser moves the atoms and the cell, with the stress corrected for the finite cutoff.", "caveats": ["In our tests r²SCAN made most magnetic metals' net moments too large, a few by over half. A weak moment can be several times too large, and even a large one may not be real."]}, "notes": ["In our tests r²SCAN made most magnetic metals' net moments too large, a few by over half. A weak moment can be several times too large, and even a large one may not be real."], "caution": "Some of these results are doubtful; see the notes after them.", "values": {"volume_Å3_per_atom": 14.25, "density_g_per_cm3": 11.3, "formation_energy_eV_per_atom": -0.09, "cohesive_energy_eV_per_atom": 4.88, "band_gap_eV": 0.0, "magnetic_order": "antiferromagnetic", "net_spin_moment_μB_per_formula_unit": 0.0, "largest_atomic_spin_moment_μB": 2.76}, "structure": {"cell": {"a": 4.971, "c": 7.986}, "sites": [["Ta", "4f", "1/3", "2/3", 0.0683], ["Mn", "2a", 0, 0, 0], ["Mn", "6h", 0.8283, 0.6566, 0.25]], "relaxed_in": "r²SCAN", "starting_structure": "a calculated one from the Materials Project", "before_relaxation": {"space_group": "P6_3/mmc", "cell": {"a": 4.952, "c": 7.869}, "sites": [["Ta", "4f", "1/3", "2/3", 0.0603], ["Mn", "2a", 0, 0, 0], ["Mn", "6h", 0.8301, 0.6602, 0.25]]}}, "notes_on_the_results": {"notes": ["Relaxed TaMn₂: space group P6_3/mmc, 12 atoms in the primitive cell, 14.25 Å³ per atom, 11.30 g/cm³", "Neighbours: Ta has 12 Mn (6 at 2.88, 3 at 2.90 and 3 at 2.92 Å) and 4 Ta (1 at 2.90 and 3 at 3.07 Å). Mn1 has 6 Mn at 2.48 Å and 6 Ta at 2.92 Å [icosahedron]. Mn2 has 6 Mn (2 at 2.41, 2 at 2.48 and 2 at 2.56 Å) and 6 Ta (4 at 2.88 and 2 at 2.90 Å) [icosahedron].", "Formation energy: −0.090 eV per atom, from bcc Ta (space group Im-3m) and antiferromagnetic δ-Mn (space group Im-3m, lower in r²SCAN than its usual form).", "Cohesive energy: 4.88 eV per atom, from free atoms. The elements' own are Ta 7.90, Mn 3.23. These all leave out spin–orbit coupling, which usually lowers a free atom's energy more than a bound one's, and so would probably lower the crystal's cohesive energy by up to about 0.15 eV per atom.", "Magnetism: antiferromagnetic, with no net moment. Spins are opposed in 2/3 of the Mn2–Mn2 pairs at 2.41 Å and in all of the Mn1–Mn2 pairs at 2.48 Å. The moments within atomic spheres, whose radii are about 0.4 of each atom's shortest bond and so grow with it, are Mn1 ±2.66, Mn2 ±2.76 μB.", "This is the lowest state found from 41 collinear starts. On one structure close to the final one, rougher runs with fewer k-points give the states these energies in meV per Mn, by the share of pairs that are opposed: this order (2/3 of Mn2–Mn2 at 2.41 Å and all of Mn1–Mn2 at 2.48 Å), −125; 2/3 of Mn2–Mn2 at 2.41 Å and none of Mn1–Mn2 at 2.48 Å (1.0 to 2.5 μB on Mn), −62; none of Mn2–Mn2 at 2.41 Å and all of Mn1–Mn2 at 2.48 Å, −60; parallel on Mn2 with Ta opposed (0.4 to 2.3 μB on Mn), 0. With each relaxed and with the full k-points, this state lies 89 meV per Mn below parallel spins. The list leaves out further states, from −50 up.", "By our own fit to the orders' energies, the couplings compete. So a non-collinear order, which this search leaves out, may be lower.", "This order strains the crystal by up to 1.1% and shifts atoms by up to 0.07 Å, which is averaged out in the structure above.", "Band gap (r²SCAN): none, so it is a metal. The density of states at the Fermi level, averaged over about 0.1 eV, is 0.79 per eV per atom."], "on_the_method": {"caveats": ["By our own fit to the orders' energies, the couplings compete. So a non-collinear order, which this search leaves out, may be lower."]}}, "run_times": {"this_calculation": ["VASP, r²SCAN single point, 17 runs (12 atoms, light settings): from 7.0 min (48 k-points, spin-polarised) to 2.2 h (196 k-points, spin-polarised) on 4 vCPUs, summing to 7.1 h.", "VASP, r²SCAN single point, 32 runs (spin-polarised): from 5.5 min (12 atoms, 196 k-points, light settings) to 2.6 h (24 atoms, 96 k-points, light settings) on 16 vCPUs, summing to 13 h.", "The learned potential PET-OMat, finite-difference Hessian to precondition DFT's relaxation, 8 runs: from 9 s to 16 s (both of those: 12 atoms) on 4 vCPUs, summing to 1.8 min.", "VASP, r²SCAN relaxation, 6 runs (spin-polarised): from 29 min (12 atoms, 196 k-points, 7 steps) to 2.1 h (12 atoms, 144 k-points, 6 steps) on 16 vCPUs, summing to 8.1 h.", "VASP, r²SCAN relaxation, 2 runs (spin-polarised): 65 min (12 atoms, 144 k-points, 12 steps) and 94 min (24 atoms, 60 k-points, 9 steps) on 32 vCPUs.", "VASP, r²SCAN single point with band energies (24 atoms, 144 k-points, bands at 87 k-points, spin-polarised): 86 min on 32 vCPUs (AMD EPYC).", "Together these used 490 vCPU-hours."]}}